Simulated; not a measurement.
{"formula": "Ca2Ir4GaP3", "space_group": "P-4m2", "property": "electric field gradients and quadrupole couplings", "method": {"name": "r²SCAN", "program": "dft", "known_error": "These runs use's own PAW data, which differ from the ground state's."}, "notes": ["The gradients are for atoms at rest. Vzz is the tensor's principal value of largest size. A coupling is the size of eQVzz/h, for the isotope's tabulated quadrupole moment Q (Stone, IAEA, INDC(NDS)-0833, 2021). A site's number counts its element's sites in the structure's order.", "Spin–orbit coupling is left out, which can move the gradients at and beside Ir. In our tests it moved some heavy elements' by next to nothing, and Bi's in Bi₂Se₃ by over half."], "caution": "Some of these results are doubtful; see the notes after them.", "structure": {"cell": {"a": 4.063, "c": 9.909}, "sites": [["Ca", "2g", 0, 0.5, 0.2519], ["Ir", "1a", 0, 0, 0], ["Ir", "1b", 0.5, 0.5, 0], ["Ir", "2g", 0, 0.5, 0.6367], ["Ga", "1c", 0.5, 0.5, 0.5], ["P", "1d", 0, 0, 0.5], ["P", "2g", 0, 0.5, 0.8662]], "relaxed_in": "r²SCAN", "starting_structure": "a calculated one from the Alexandria database"}, "values": {"sites": {"Ca": {"Vzz_1e21_V_per_m2": 1.4, "asymmetry": 0.48, "isotope": "43Ca", "quadrupole_coupling_size_MHz": 1.39, "highest_NQR_line_MHz": 0.29}, "Ir1": {"Vzz_1e21_V_per_m2": -0.72, "asymmetry": 0.0, "Vzz_axis": "along c", "isotope": "191Ir", "quadrupole_coupling_size_MHz": 14.2, "highest_NQR_line_MHz": 7.12}, "Ir2": {"Vzz_1e21_V_per_m2": 2.75, "asymmetry": 0.0, "Vzz_axis": "along c", "isotope": "191Ir", "quadrupole_coupling_size_MHz": 54.3, "highest_NQR_line_MHz": 27.2}, "Ir3": {"Vzz_1e21_V_per_m2": 25.2, "asymmetry": 0.03, "Vzz_axis": "at right angles to c", "isotope": "191Ir", "quadrupole_coupling_size_MHz": 497, "highest_NQR_line_MHz": 248}, "Ga": {"Vzz_1e21_V_per_m2": -5.34, "asymmetry": 0.0, "isotope": "69Ga", "quadrupole_coupling_size_MHz": 22.1, "highest_NQR_line_MHz": 11.0}, "P1": {"Vzz_1e21_V_per_m2": -1.15, "asymmetry": 0.0}, "P2": {"Vzz_1e21_V_per_m2": -3.37, "asymmetry": 0.35}}}, "ground_state": {"method": "r²SCAN", "program": "dft", "energy_above_hull_meV_per_atom": 67, "magnetic_order": "none"}, "notes_on_the_results": {"notes": ["At Ir1, a coarser mesh of k-points changes the gradient by 6%.", "By Löwdin's projections in the DFT code, Ir1's d orbitals hold 8.10 electrons, and dxy + dx²−y² − (dxz + dyz)/2 − dz² is −0.28, with z along the axis of Vzz; Ir2's d orbitals hold 8.09 electrons, and dxy + dx²−y² − (dxz + dyz)/2 − dz² is −0.18, with z along the axis of Vzz; Ir3's d orbitals hold 8.17 electrons, and dxy + dx²−y² − (dxz + dyz)/2 − dz² is −0.04, with z along the axis of Vzz. These counts move charge from anions to cations, so they compare only between sites with like neighbours, and to about 0.03 electron. A positive imbalance makes Vzz more positive, but uneven p orbitals, which aren't counted, often outweigh it.", "The gradient at Ir1, Ir2 and Ir3 is less sure than the known error says.", "At Ca, Ga, P1 and P2, a coarser mesh of k-points may change the gradient by up to a quarter, or by 0.04 × 10²¹ V/m² where it is small."]}, "run_times": {"this_property": ["r²SCAN single point with electric field gradients (10 atoms, 2,352 k-points): 2.5 min on 4 vCPUs (Intel Xeon).", "r²SCAN single point with electric field gradients on a coarser k-mesh as a check (10 atoms, 1,152 k-points): 89 s on 4 vCPUs (Intel Xeon).", "r²SCAN single point (10 atoms, 576 k-points): 46 s on 4 vCPUs (Intel Xeon).", "Together these used 19 vCPU-minutes."]}}